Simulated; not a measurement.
{"formula": "Fe3Al", "space_group": "Fm-3m", "property": "relaxed structure and ground state", "method": {"name": "PBEsol", "program": "dft", "in_general": "The crystal is relaxed with density functional theory in a plane-wave PAW code, using PBEsol, a GGA functional, with spin. DFT starts from a learned potential's guess (PET-MAD or PET-OMat) where that lies near the starting structure, and from the starting structure too where the guess goes far. A few collinear magnetic orders are tried wherever a moment survives, and the relaxation keeps the starting symmetry unless such an order lowers it. All this is at 0 K, for perfectly ordered crystals, without zero-point energy, spin–orbit coupling, a Hubbard U or long-range dispersion forces."}, "values": {"volume_Å3_per_atom": 11.34, "density_g_per_cm3": 7.12, "formation_energy_eV_per_atom": -0.164, "band_gap_eV": 0.0, "magnetic_order": "ferromagnetic", "net_spin_moment_μB_per_formula_unit": 5.75, "largest_atomic_spin_moment_μB": 2.33}, "structure": {"cell": {"a": 5.661}, "sites": [["Fe", "4a", 0, 0, 0], ["Fe", "8c", 0.25, 0.25, 0.25], ["Al", "4b", 0.5, 0.5, 0.5]], "relaxed_in": "PBEsol", "starting_structure": "a calculated one from the Materials Project", "before_relaxation": {"space_group": "Fm-3m", "cell": {"a": 5.774}, "sites": [["Fe", "4a", 0, 0, 0], ["Fe", "8c", 0.25, 0.25, 0.25], ["Al", "4b", 0.5, 0.5, 0.5]]}}, "notes_on_the_results": {"notes": ["Relaxed Fe₃Al: space group Fm-3m, 4 atoms in the primitive cell, 11.34 Å³ per atom, 7.12 g/cm³", "Neighbours: Fe1 has 8 Fe at 2.45 Å and 6 Al at 2.83 Å. Fe2 has 10 Fe (4 at 2.45 and 6 at 2.83 Å) and 4 Al at 2.45 Å. Al has 14 Fe (8 at 2.45 and 6 at 2.83 Å).", "Formation energy: −0.164 eV per atom, from hcp Fe (space group P6_3/mmc, antiferromagnetic in PBEsol, unlike the real metal; PBEsol puts this form 37 meV per atom lower than bcc Fe) and fcc Al (space group Fm-3m).", "Magnetism: ferromagnetic, with a net moment of 5.75 μB per formula unit (μ₀M = 1.478 T). The moments within atomic spheres, whose radii are about 0.4 of each atom's shortest bond and so grow with it, are Fe1 2.33, Fe2 1.81, Al −0.07 μB.", "This is the lowest state found from 14 collinear starts. On the structure relaxed from parallel spins, rougher runs with fewer k-points give the states these energies in meV per Fe, by the share of pairs that are opposed: parallel, 0; 1/4 of Fe1–Fe2 at 2.45 Å, half of Fe2–Fe2 at 2.83 Å and half of Fe1–Fe1 at 4.00 Å (1.2 to 2.3 μB on Fe), +36; 1/4 of Fe1–Fe2 at 2.45 Å, 1/3 of Fe2–Fe2 at 2.83 Å and half of Fe1–Fe1 at 4.00 Å, +56. With each relaxed and with the full k-points, the best other state lies 29 meV per Fe higher. The list leaves out further states, from +88 up.", "Band gap (PBEsol): none, so it is a metal. The density of states at the Fermi level, averaged over about 0.1 eV, is 0.78 per eV per atom. Its spin polarisation is 31%, in favour of the minority spin."]}, "run_times": {"this_calculation": ["PBEsol single point, 14 runs: from 3 s (4 atoms, 6×6×6 k-mesh, spin-polarised) to 12 s (16 atoms, 256 k-points, spin-polarised, light settings) on 4 vCPUs (AMD EPYC), summing to 79 s.", "PBEsol relaxation, 2 runs (4 atoms, spin-polarised): 6 s (9×9×9 k-mesh, 5 steps) and 11 s (17×17×17 k-mesh, 6 steps) on 4 vCPUs (AMD EPYC).", "PBEsol relaxation, 3 runs (spin-polarised): from 9 s (8 atoms, 500 k-points, 7 steps) to 14 s (8 atoms, 500 k-points, 8 steps) on 16 vCPUs, summing to 34 s.", "PBEsol single point, 5 runs (spin-polarised, light settings): from 12 s to 31 s (both of those: 4 atoms, 9×9×9 k-mesh) on 4 vCPUs (AMD EPYC), summing to 87 s.", "PBEsol single point with band energies (4 atoms, 17×17×17 k-mesh, bands at 145 k-points, spin-polarised): 10 s on 4 vCPUs (AMD EPYC).", "Together these used 22 vCPU-minutes."]}}